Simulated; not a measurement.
{"formula": "Ti6Co7Al16", "space_group": "Fm-3m", "property": "relaxed structure and formation energy", "method": {"name": "r²SCAN", "program": "dft", "known_error": "On magnetic metals in our tests, it missed measured formation enthalpies by 0.08 eV per atom and volumes by 2% on average. Its competing phases and elements may have used one too. Put on one zero, their energies agreed within 0.13 meV per atom in nine of ten, but about one magnetic run in fifty ended in another state."}, "notes": ["A learned potential took the relaxation's first steps, and DFT finished it. No distortion of lower symmetry was looked for, except any that an order of spins or orbitals brings, so the crystal may be unstable against one.", "The hull is built from a list of measured and predicted phases of these elements, in the same method. Most of those were relaxed by a learned potential and then loosely by DFT, which in a few left the potential's cell as it was.", "In our tests the cohesive energies of 22 transition metals missed by 0.4 eV per atom on average, and a compound carries its elements' errors in proportion.", "The states at the Fermi level are averaged over about 0.1 eV.", "A label such as Co1 counts that element's sites, in the structure's order.", "The formation energy is relative to ω-Ti (lower in r²SCAN than its usual form), ferromagnetic fcc Co (lower in r²SCAN than its usual form) and fcc Al.", "Our list of phases has no other structure of this formula, so none was compared.", "r²SCAN puts the magnetic metals Cr, Fe and Co too low in energy beside many of their compounds, so one that has been made can seem unstable, most of all where that element is among its competing phases. In our tests, the formation energies of CoSb, Co₂P, Zr₂Co, HfCo₂, FeGe, FeSi and Cr₃Si lay about 0.1 to 0.2 eV per atom above measured ones, but those of Pt's alloys with Cr or Fe (CrPt₃, FePt, FePt₃ and Fe₃Pt) lay about as far below."], "caution": "Some of these results are doubtful; see the notes after them.", "values": {"formation_energy_eV_per_atom": -0.489, "energy_above_hull_meV_per_atom": 23, "cohesive_energy_eV_per_atom": 4.58, "band_gap_eV": 0.0, "states_at_fermi_level_per_eV_per_atom": 0.62, "unenhanced_sommerfeld_coefficient_mJ_per_K2_per_mol_of_atoms": 1.45, "density_g_per_cm3": 4.71, "volume_Å3_per_atom": 13.76, "magnetic_order": "ferrimagnetic", "kind_of_order_is_decided_in_this_method": true, "net_moment_μB_per_formula_unit": 3.73, "dimensions_of_bonding": 3, "is_polar": false, "nearest_neighbours_Å": {"Co–Al": 2.39, "Ti–Al": 2.7}, "neighbours": {"Ti": "8 Al (4 at 2.70 and 4 at 2.97 Å), 4 Co at 3.00 Å and 4 Ti at 3.15 Å", "Co1": "8 Al at 2.40 Å [cube]", "Co2": "8 Al (4 at 2.39 and 4 at 2.58 Å) and 4 Ti at 3.00 Å [icosahedron]", "Al1": "4 Co (1 at 2.40 and 3 at 2.58 Å), 6 Al (3 at 2.66 and 3 at 2.77 Å) and 3 Ti at 2.97 Å", "Al2": "3 Co at 2.39 Å, 6 Al (3 at 2.66 and 3 at 2.91 Å) and 3 Ti at 2.70 Å [icosahedron]"}, "lowest_mixture_of_other_formulas": [{"formula": "TiAl2", "space_group": "I4_1/amd", "share_of_atoms": 0.517, "formation_energy_eV_per_atom": -0.471, "structure_is_from": "the Materials Project"}, {"formula": "CoAl", "space_group": "Pm-3m", "share_of_atoms": 0.345, "formation_energy_eV_per_atom": -0.537, "structure_is_from": "the Materials Project"}, {"formula": "Co2TiAl", "space_group": "Fm-3m", "share_of_atoms": 0.138, "formation_energy_eV_per_atom": -0.604, "structure_is_from": "the Materials Project"}], "energy_above_that_mixture_meV_per_atom": 23}, "structure": {"cell": {"a": 11.686}, "sites": [["Ti", "24e", 0.3094, 0, 0], ["Co", "4a", 0, 0, 0], ["Co", "24d", 0, 0.25, 0.25], ["Al", "32f", 0.1186, 0.1186, 0.1186], ["Al", "32f", 0.338, 0.338, 0.338]], "relaxed_in": "r²SCAN", "before_relaxation": {"source": "a calculated one from the Materials Project", "space_group": "Fm-3m", "cell": {"a": 11.771}, "sites": [["Ti", "24e", 0.3094, 0, 0], ["Co", "4a", 0, 0, 0], ["Co", "24d", 0, 0.25, 0.25], ["Al", "32f", 0.1188, 0.1188, 0.1188], ["Al", "32f", 0.3396, 0.3396, 0.3396]]}}, "notes_on_the_results": {"notes": ["The relaxed crystal is itself among the listed phases, one from the Materials Project, and the Materials Project or the COD lists a sample in its space group.", "DFT often gives a metal weak moments that the real one lacks, so this one's may not be real."]}, "run_times": {"relaxation_and_ground_state": ["The learned potential PET-OMat, first guess at the structure, which DFT may not use (29 atoms): 10 s on 4 vCPUs (AMD EPYC).", "r²SCAN single point, 2 runs (29 atoms): 13 s (5×5×5 k-mesh, light settings) and 15 s (3×3×3 k-mesh, spin-polarised) on 4 vCPUs (AMD EPYC).", "r²SCAN single point, 18 runs (spin-polarised): from 9 s (29 atoms, 128 k-points, light settings) to 63 s (58 atoms, 108 k-points) on 16 vCPUs (AMD EPYC), summing to 7.5 min.", "r²SCAN relaxation, 2 runs (spin-polarised): 19 s (29 atoms, 5×5×5 k-mesh, 5 steps) and 3.2 min (58 atoms, 64 k-points, 9 steps) on 16 vCPUs (AMD EPYC).", "r²SCAN single point, 26 runs (29 atoms, 5×5×5 k-mesh, spin-polarised, light settings): 29 s to 6.6 min each on 16 vCPUs (AMD EPYC), summing to 51 min.", "r²SCAN single point with band energies (29 atoms, 6×6×6 k-mesh, bands at 29 k-points, spin-polarised): 22 s on 16 vCPUs (AMD EPYC).", "Together these used 17 vCPU-hours."]}}